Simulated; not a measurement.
{"series": "on hydroxylated α-Al₂O₃(0001), with 15.3 bridging OH per nm²: TiCl₄ loses one Cl after another, the first as it arrives from the gas", "what_changes": "the number of ligands already lost", "about": "These values are gathered from the members' own records, and the series may have further members that aren't given here. A pair of members is compared in the methods that have both. The methods disagree on it if two put it in opposite orders, each by more than any stated margin, and it's otherwise too close to tell if one is within that margin. Signs are counted likewise. A percentage is null where the mean size is within the margin. Agreement between methods doesn't show that they're right.", "quantities": [{"quantity": "the barrier from the lowest earlier minimum on the surface to the saddle, in eV", "methods_and_checks": ["Plane-wave PAW DFT on slabs in the DFT code, with no zero-point terms. A learned potential proposed the structures, r²SCAN+rVV10 converged them, and any other method is a single point on those. This sort of step missed our check against measurements. Against 4 measured apparent activation energies, of silanes with silica's OH and of water with Al–CH₃, with zero-point terms added, r²SCAN+rVV10 was off by 0.27 eV on average (31% of their mean size), and too low in 2. On the same structures the error was 0.26 eV (30%) in HSE06-D3(BJ), 0.28 eV (33%) in rev-vdW-DF2, 0.48 eV (56%) in RPBE. Of 5 differences over 0.3 eV between those cases, r²SCAN+rVV10 had the right sign in 3, and was off by 0.45 eV (55%) on average. One reference was measured in supercritical CO₂, and one is our slope through two measured rates. No barrier of a metal precursor, or on a nitride, was checked. As a rough test of energies, one molecule's ligand exchanges in r²SCAN+rVV10 released this share of a whole cycle's measured heat, which includes the film's condensation: 72% for Al₂O₃. RPBE has no dispersion term, so can put a state that dispersion binds, as it does a large adsorbed molecule, far too high. The methods' agreement is therefore also counted without it."], "members": [{"member": "0", "note": "Its own record lists a doubt. Its largest rise ends at a product far above its lowest. Its barrier is out of a deeper well, in which a bond has already changed.", "r²SCAN+rVV10": 0.64, "HSE06-D3(BJ)": 0.67, "rev-vdW-DF2": 0.6, "RPBE": 0.42, "ωB97M-V": 0.7}, {"member": "1", "r²SCAN+rVV10": 1.08, "HSE06-D3(BJ)": 1.1, "rev-vdW-DF2": 0.99, "RPBE": 0.93, "ωB97M-V": 1.17}, {"member": "2", "note": "Only a part of the step has a saddle."}], "agreement": {"margin": 0.03, "all methods but RPBE": {"on_each_member's_sign": {"agree": 2, "disagree": 0}, "on_each_pair's_order": {"agree": 1, "disagree": 0}}, "all methods": {"on_each_member's_sign": {"agree": 2, "disagree": 0}, "on_each_pair's_order": {"agree": 1, "disagree": 0}}, "HSE06-D3(BJ) against r²SCAN+rVV10": {"on_each_member's_sign": {"agree": 2, "disagree": 0}, "on_each_pair's_order": {"agree": 1, "disagree": 0}, "mean_difference": 0.025, "mean_absolute_difference_as_percent_of_the_mean_size": 2.9, "mean_absolute_difference_in_changes_between_members_as_percent_of_their_mean_size": 2.3}, "rev-vdW-DF2 against r²SCAN+rVV10": {"on_each_member's_sign": {"agree": 2, "disagree": 0}, "on_each_pair's_order": {"agree": 1, "disagree": 0}, "mean_difference": -0.065, "mean_absolute_difference_as_percent_of_the_mean_size": 7.6, "mean_absolute_difference_in_changes_between_members_as_percent_of_their_mean_size": 11.4}, "ωB97M-V against r²SCAN+rVV10": {"on_each_member's_sign": {"agree": 2, "disagree": 0}, "on_each_pair's_order": {"agree": 1, "disagree": 0}, "mean_difference": 0.075, "mean_absolute_difference_as_percent_of_the_mean_size": 8.7, "mean_absolute_difference_in_changes_between_members_as_percent_of_their_mean_size": 6.8}, "RPBE against r²SCAN+rVV10": {"on_each_member's_sign": {"agree": 2, "disagree": 0}, "on_each_pair's_order": {"agree": 1, "disagree": 0}, "mean_difference": -0.185, "mean_absolute_difference_as_percent_of_the_mean_size": 21.5, "mean_absolute_difference_in_changes_between_members_as_percent_of_their_mean_size": 15.9}}}, {"quantity": "the largest rise on the whole way from the reactants to the products, any desorption included, in eV", "methods_and_checks": ["Plane-wave PAW DFT on slabs in the DFT code, with no zero-point terms. A learned potential proposed the structures, r²SCAN+rVV10 converged them, and any other method is a single point on those. This sort of step missed our check against measurements. Against 4 measured apparent activation energies, of silanes with silica's OH and of water with Al–CH₃, with zero-point terms added, r²SCAN+rVV10 was off by 0.27 eV on average (31% of their mean size), and too low in 2. On the same structures the error was 0.26 eV (30%) in HSE06-D3(BJ), 0.28 eV (33%) in rev-vdW-DF2, 0.48 eV (56%) in RPBE. Of 5 differences over 0.3 eV between those cases, r²SCAN+rVV10 had the right sign in 3, and was off by 0.45 eV (55%) on average. One reference was measured in supercritical CO₂, and one is our slope through two measured rates. No barrier of a metal precursor, or on a nitride, was checked. As a rough test of energies, one molecule's ligand exchanges in r²SCAN+rVV10 released this share of a whole cycle's measured heat, which includes the film's condensation: 72% for Al₂O₃. RPBE has no dispersion term, so can put a state that dispersion binds, as it does a large adsorbed molecule, far too high. The methods' agreement is therefore also counted without it."], "members": [{"member": "0", "note": "Its own record lists a doubt. Its largest rise ends at a product far above its lowest. Its barrier is out of a deeper well, in which a bond has already changed.", "r²SCAN+rVV10": 1.19, "HSE06-D3(BJ)": 1.21, "rev-vdW-DF2": 1.11, "RPBE": 0.63, "ωB97M-V": 1.08}, {"member": "1", "r²SCAN+rVV10": 1.38, "HSE06-D3(BJ)": 1.32, "rev-vdW-DF2": 1.22, "RPBE": 0.93, "ωB97M-V": 1.29}, {"member": "2", "note": "Its own record lists a doubt. Its path starts with a bond already parted, so its barrier may be only a later part's.", "r²SCAN+rVV10": 1.11, "HSE06-D3(BJ)": 1.09, "rev-vdW-DF2": 0.98, "RPBE": 0.46, "ωB97M-V": 1.05}], "agreement": {"margin": 0.03, "all methods but RPBE": {"on_each_member's_sign": {"agree": 3, "disagree": 0}, "on_each_pair's_order": {"agree": 2, "disagree": 0, "too_close_to_tell": 1}}, "all methods": {"on_each_member's_sign": {"agree": 3, "disagree": 0}, "on_each_pair's_order": {"agree": 2, "disagree": 0, "too_close_to_tell": 1}}, "HSE06-D3(BJ) against r²SCAN+rVV10": {"on_each_member's_sign": {"agree": 3, "disagree": 0}, "on_each_pair's_order": {"agree": 3, "disagree": 0}, "mean_difference": -0.02, "mean_absolute_difference_as_percent_of_the_mean_size": 2.7, "mean_absolute_difference_in_changes_between_members_as_percent_of_their_mean_size": 29.6}, "rev-vdW-DF2 against r²SCAN+rVV10": {"on_each_member's_sign": {"agree": 3, "disagree": 0}, "on_each_pair's_order": {"agree": 3, "disagree": 0}, "mean_difference": -0.123, "mean_absolute_difference_as_percent_of_the_mean_size": 10.1, "mean_absolute_difference_in_changes_between_members_as_percent_of_their_mean_size": 29.6}, "ωB97M-V against r²SCAN+rVV10": {"on_each_member's_sign": {"agree": 3, "disagree": 0}, "on_each_pair's_order": {"agree": 2, "disagree": 0, "too_close_to_tell": 1}, "mean_difference": -0.0867, "mean_absolute_difference_as_percent_of_the_mean_size": 7.1, "mean_absolute_difference_in_changes_between_members_as_percent_of_their_mean_size": 18.5}, "RPBE against r²SCAN+rVV10": {"on_each_member's_sign": {"agree": 3, "disagree": 0}, "on_each_pair's_order": {"agree": 3, "disagree": 0}, "mean_difference": -0.553, "mean_absolute_difference_as_percent_of_the_mean_size": 45.1, "mean_absolute_difference_in_changes_between_members_as_percent_of_their_mean_size": 74.1}}}, {"quantity": "the reaction energy, in eV", "methods_and_checks": ["Plane-wave PAW DFT on slabs in the DFT code, with no zero-point terms. A learned potential proposed the structures, r²SCAN+rVV10 converged them, and any other method is a single point on those. This sort of step missed our check against measurements. Against 4 measured apparent activation energies, of silanes with silica's OH and of water with Al–CH₃, with zero-point terms added, r²SCAN+rVV10 was off by 0.27 eV on average (31% of their mean size), and too low in 2. On the same structures the error was 0.26 eV (30%) in HSE06-D3(BJ), 0.28 eV (33%) in rev-vdW-DF2, 0.48 eV (56%) in RPBE. Of 5 differences over 0.3 eV between those cases, r²SCAN+rVV10 had the right sign in 3, and was off by 0.45 eV (55%) on average. One reference was measured in supercritical CO₂, and one is our slope through two measured rates. No barrier of a metal precursor, or on a nitride, was checked. As a rough test of energies, one molecule's ligand exchanges in r²SCAN+rVV10 released this share of a whole cycle's measured heat, which includes the film's condensation: 72% for Al₂O₃. RPBE has no dispersion term, so can put a state that dispersion binds, as it does a large adsorbed molecule, far too high. The methods' agreement is therefore also counted without it."], "members": [{"member": "0", "note": "Its own record lists a doubt. Its largest rise ends at a product far above its lowest. Its barrier is out of a deeper well, in which a bond has already changed.", "r²SCAN+rVV10": -1.33, "HSE06-D3(BJ)": -1.62, "rev-vdW-DF2": -1.17, "RPBE": -0.14, "ωB97M-V": -1.46}, {"member": "1", "r²SCAN+rVV10": 1.02, "HSE06-D3(BJ)": 0.98, "rev-vdW-DF2": 0.88, "RPBE": 0.38, "ωB97M-V": 0.93}, {"member": "2", "note": "Its own record lists a doubt. Its path starts with a bond already parted, so its barrier may be only a later part's.", "r²SCAN+rVV10": 1.11, "HSE06-D3(BJ)": 1.09, "rev-vdW-DF2": 0.98, "RPBE": 0.46, "ωB97M-V": 1.05}], "agreement": {"margin": 0.03, "all methods but RPBE": {"on_each_member's_sign": {"agree": 3, "disagree": 0}, "on_each_pair's_order": {"agree": 3, "disagree": 0}}, "all methods": {"on_each_member's_sign": {"agree": 3, "disagree": 0}, "on_each_pair's_order": {"agree": 3, "disagree": 0}}, "HSE06-D3(BJ) against r²SCAN+rVV10": {"on_each_member's_sign": {"agree": 3, "disagree": 0}, "on_each_pair's_order": {"agree": 3, "disagree": 0}, "mean_difference": -0.117, "mean_absolute_difference_as_percent_of_the_mean_size": 10.1, "mean_absolute_difference_in_changes_between_members_as_percent_of_their_mean_size": 11.1}, "rev-vdW-DF2 against r²SCAN+rVV10": {"on_each_member's_sign": {"agree": 3, "disagree": 0}, "on_each_pair's_order": {"agree": 3, "disagree": 0}, "mean_difference": -0.0367, "mean_absolute_difference_as_percent_of_the_mean_size": 12.4, "mean_absolute_difference_in_changes_between_members_as_percent_of_their_mean_size": 12.3}, "ωB97M-V against r²SCAN+rVV10": {"on_each_member's_sign": {"agree": 3, "disagree": 0}, "on_each_pair's_order": {"agree": 3, "disagree": 0}, "mean_difference": -0.0933, "mean_absolute_difference_as_percent_of_the_mean_size": 8.1, "mean_absolute_difference_in_changes_between_members_as_percent_of_their_mean_size": 2.9}, "RPBE against r²SCAN+rVV10": {"on_each_member's_sign": {"agree": 3, "disagree": 0}, "on_each_pair's_order": {"agree": 3, "disagree": 0}, "mean_difference": -0.0333, "mean_absolute_difference_as_percent_of_the_mean_size": 71.7, "mean_absolute_difference_in_changes_between_members_as_percent_of_their_mean_size": 75.4}}}]}